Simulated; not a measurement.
{"formula": "Rb3Ce2ThSe6", "space_group": "C2/m", "property": "Bader charges", "method": {"name": "r²SCAN+rVV10, with Bader's analysis of the density", "program": "our DFT code", "known_error": "In our tests on over 100 crystals, our DFT code's and VASP's mean charges of an element differed by 0.01 e in the median, and by about 0.3 e at most, in perchlorates, where our DFT code's match a calculation with all the electrons."}, "notes": ["A Bader charge is not an oxidation state: in a salt it's usually smaller, and in an alloy it also counts how the atoms share the space.", "Our own script averages the atoms' charges, and gives any maximum of the density on a bond between two like atoms of a non-metal or metalloid to those atoms.", "Electrons between the atoms, as in an electride, count as an atom's unless the density has a maximum there.", "The values leave out spin–orbit coupling.", "The remaining notes are on the crystal's structure and ground state.", "r²SCAN leaves the 4f electron of trivalent Ce at the Fermi level, which can make an insulator a metal. A partly filled 4f shell has several states in r²SCAN, and a calculation can end in one that is up to 0.1 eV per atom above the lowest.", "r²SCAN+rVV10 can give a metal moments that are too large, or that the real one lacks, and can choose the wrong order."], "caution": "The crystal's structure or ground state is in some doubt; see the notes after the results.", "structure": {"cell": {"a": 7.554, "b": 13.075, "c": 8.301, "beta": 107.65}, "sites": [["Rb", "2a", 0, 0, 0], ["Rb", "4g", 0, 0.3307, 0], ["Ce", "4h", 0, 0.1662, 0.5], ["Th", "2d", 0, 0.5, 0.5], ["Se", "4i", 0.2439, 0, 0.7063], ["Se", "8j", 0.2309, 0.3372, 0.7052]], "relaxed_in": "r²SCAN+rVV10", "starting_structure": "a calculated one from the Alexandria database"}, "values": {"mean_charges_e": {"Rb": 0.78, "Ce": 1.73, "Th": 2.18, "Se": -1.33}, "mean_basin_volumes_Å3": {"Rb": 28.7, "Ce": 22.4, "Th": 22.9, "Se": 39.5}}, "ground_state": {"method": "r²SCAN+rVV10", "program": "our DFT code", "energy_above_hull_meV_per_atom": 16, "magnetic_order": "antiferromagnetic", "kind_of_order_is_decided_in_this_method": false}, "notes_on_the_results": {"notes": ["The remaining notes are on the crystal's structure and ground state.", "The magnetic order is undecided, since the lowest states are too close to rank with confidence.", "The ground state's Fermi level lies about 0.3 eV above a gap of about 0.5 eV, with 2 electrons between them for every 24 atoms."]}, "run_times": {"this_property": ["Our DFT code, r²SCAN+rVV10 single point with Bader charges (24 atoms, 147 k-points, spin-polarised): 6.3 min on 16 vCPUs (Intel Xeon)."]}}